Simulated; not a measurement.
{"material": "amorphous Ge₂₉Sb₁₉Si₁₃Se₃₉", "family": "selector and phase-change alloys", "design": {"base": "Se", "second": "Si", "second_percent": 13, "third": "Ge", "third_percent": 29, "fourth": "Sb", "fourth_percent": 19}, "nominal_atomic_percent": {"Ge": 29.0, "Sb": 19.0, "Se": 39.0, "Si": 13.0}, "method": "One cell of this glass, which learned potentials quenched from the melt and DFT then relaxed. One cell's values scatter about the glass's. The melts were cooled under a load, which was chosen to bring six trial glasses near their measured densities. So fast a quench leaves more disorder than a real glass has, and the composition may really crystallise or unmix. VASP then calculated the cells in r²SCAN+rVV10 at one k-point, without spin. A cell counts as relaxed if no force is over 0.15 eV/Å. A learned potential proposes how the ions follow a strain or a field, and directions in which it slides are pinned. That can leave one cell's modulus a fifth too high. The moduli are Voigt's averages, an upper bound. Neighbours are counted within 0.4 Å of the sum of their covalent radii but not across four-membered rings, and their means are over the atoms. The mean bond length averages each kind of bond's median. The formation energy is from the elements' crystals and molecules, whose runs had their own cutoff and k-meshes, with no correction. The electrons' responses are plain r²SCAN's. The spectrum is of independent electrons on a finer mesh, with the empty bands raised by HSE06's shift. Tauc's line is fitted where α is 100,000 to 400,000 per cm. The index is at 1550 nm, from that spectrum alone. The index leaves out the defects' absorption, below the Tauc gap or under 0.25 eV in r²SCAN. A nearly gapless cell's index can be a fifth from the others'.", "check_against_measurements": {"summary": "Against measurements on chalcogenide films and glasses, this method's mean error, and its root-mean-square error in a change, were: density 3% low and 4% (32 cases, and 1 with no value); Young's modulus 14% low and 20% (32 cases); index 7% high and 11% (18 cases); dielectric constant κ 4% high and 24% (8 cases, and 2 with no value); Tauc gap 22% low and 29% (27 cases). Over amorphous materials of all sorts, they were 1% high and 2% for 50 bond lengths, and 1% high and 13% for 53 coordination numbers. Between like materials the Tauc gap did no better than predicting no change. There were too few cases to judge dielectric constant κ. No formation energy or thermal conductivity was compared.", "properties": {"density": {"bar": "met", "least_change_taken_as_resolved": "10%"}, "Young's modulus": {"bar": "missed, with an error in a change of 20%, against a bar of 13% and 44% for predicting no change", "least_change_taken_as_resolved": "22%"}, "refractive index": {"bar": "missed, with an error in a change of 11%, against a bar of 3.5% and 22% for predicting no change", "least_change_taken_as_resolved": "13%"}, "mean bond length": {"bar": "missed, with an error in a change of 2.7% among films, against a bar of 2% and 22% for predicting no change", "least_change_taken_as_resolved": "4%"}, "mean coordination number": {"bar": "missed, with an error in a change of 13% (15% among films), against a bar of 10% and 69% for predicting no change", "least_change_taken_as_resolved": "17%"}}, "failed": {"Tauc gap, between like materials": "an error in a change of 29%, against a bar of 9% and 24% for predicting no change"}}, "atoms_in_the_cell": {"Ge": 28, "Sb": 18, "Se": 38, "Si": 13}, "density_g_per_cm3": 4.726, "youngs_modulus_gpa": 36.852, "mean_coordination": 3.113, "mean_bond_length_angstrom": 2.506, "formation_energy_ev_per_atom": -0.111, "bulk_modulus_gpa": 24.599, "shear_modulus_gpa": 14.737, "failures": [], "structure_from_the_learned_potential": {"cubic_cell_side_angstrom": 13.865, "positions_angstrom": {"Ge": [[8.728, 8.316, 11.622], [13.681, 4.591, 10.247], [9.942, 10.03, 12.937], [0.018, 0.129, 6.241], [9.865, 8.183, 9.352], [9.555, 4.005, 7.179], [4.788, 0.224, 9.887], [2.233, 0.157, 2.745], [9.165, 0.315, 2.8], [8.092, 13.115, 11.016], [1.072, 3.225, 0.411], [1.378, 2.209, 5.886], [3.04, 8.041, 2.138], [10.654, 1.729, 4.087], [8.822, 12.216, 13.287], [7.919, 1.673, 11.408], [12.296, 9.964, 12.331], [2.748, 11.224, 5.411], [11.75, 2.996, 7.278], [10.251, 2.666, 11.164], [10.02, 8.957, 1.262], [7.66, 2.443, 7.921], [1.912, 11.46, 0.632], [9.652, 9.542, 5.439], [9.501, 0.603, 0.395], [1.848, 12.03, 12.002], [13.43, 8.777, 0.359], [12.755, 7.253, 7.515]], "Sb": [[3.452, 2.02, 4.153], [5.905, 2.734, 10.089], [13.451, 4.131, 5.477], [0.389, 12.34, 4.258], [13.069, 2.198, 3.242], [11.698, 1.712, 13.223], [8.572, 13.646, 7.533], [1.896, 5.969, 3.425], [0.592, 12.886, 8.632], [12.477, 2.267, 9.672], [11.244, 0.605, 6.36], [2.016, 3.883, 11.802], [12.471, 8.788, 9.802], [12.472, 3.917, 1.072], [13.45, 12.967, 0.841], [3.172, 3.917, 1.917], [12.156, 6.375, 11.532], [1.017, 9.701, 2.351]], "Se": [[2.493, 2.403, 7.998], [4.818, 8.994, 3.429], [2.083, 9.864, 10.895], [4.757, 9.039, 7.197], [11.795, 7.382, 1.387], [6.297, 5.523, 12.494], [7.461, 1.703, 13.712], [9.358, 4.891, 0.376], [10.143, 5.596, 3.775], [4.498, 2.672, 13.108], [4.545, 13.041, 12.102], [9.742, 5.049, 10.758], [7.111, 7.037, 5.559], [6.025, 3.06, 6.226], [11.384, 10.94, 6.816], [1.227, 10.587, 7.473], [1.75, 1.367, 11.122], [6.47, 4.833, 2.855], [4.213, 8.428, 0.045], [6.941, 1.085, 3.297], [10.744, 10.659, 2.822], [13.457, 8.18, 5.267], [3.96, 13.209, 6.333], [7.913, 8.006, 1.922], [10.325, 6.442, 7.518], [6.472, 12.453, 9.284], [7.302, 11.51, 1.177], [6.719, 6.232, 8.962], [3.464, 5.981, 5.476], [3.738, 12.366, 1.926], [8.395, 9.627, 8.01], [10.028, 13.015, 9.61], [3.505, 6.824, 10.55], [0.57, 5.608, 8.172], [12.928, 12.255, 12.175], [7.811, 11.194, 4.903], [6.484, 9.114, 11.346], [0.871, 6.986, 13.112]], "Si": [[6.765, 8.043, 7.559], [1.474, 0.87, 0.594], [8.45, 5.825, 2.263], [2.952, 0.141, 8.219], [5.739, 7.024, 10.867], [8.498, 6.031, 12.487], [9.425, 3.671, 4.792], [13.345, 10.377, 5.883], [2.675, 8.161, 12.247], [3.19, 0.888, 12.858], [8.745, 11.827, 2.961], [4.929, 7.72, 5.295], [7.231, 3.142, 4.274]]}}, "structure_relaxed_by_dft": {"cubic_cell_side_angstrom": 13.868, "positions_angstrom": {"Ge": [[8.687, 8.285, 11.671], [13.68, 4.555, 10.34], [9.932, 10.009, 12.978], [0.145, 0.158, 6.099], [9.808, 8.137, 9.376], [9.561, 3.946, 7.225], [4.794, 0.212, 9.83], [2.251, 0.147, 2.736], [9.16, 0.276, 2.819], [8.081, 13.127, 11.041], [1.092, 3.284, 0.298], [1.506, 2.257, 5.734], [2.986, 8.105, 2.13], [10.675, 1.682, 4.114], [8.789, 12.175, 13.297], [7.891, 1.67, 11.448], [12.292, 9.998, 12.367], [2.693, 11.149, 5.428], [11.81, 2.994, 7.31], [10.213, 2.67, 11.197], [10.005, 8.939, 1.318], [7.681, 2.396, 7.997], [1.871, 11.514, 0.512], [9.602, 9.464, 5.602], [9.53, 0.528, 0.398], [1.677, 12.049, 11.885], [13.411, 8.789, 0.368], [12.886, 7.23, 7.661]], "Sb": [[3.5, 2.209, 3.865], [5.85, 2.695, 10.136], [13.483, 4.106, 5.425], [0.391, 12.306, 4.157], [13.089, 2.178, 3.203], [11.712, 1.722, 13.216], [8.685, 13.623, 7.586], [1.798, 6.057, 3.444], [0.679, 13.015, 8.562], [12.458, 2.243, 9.756], [11.356, 0.572, 6.395], [2.109, 3.973, 11.738], [12.362, 8.839, 9.872], [12.488, 3.945, 1.023], [13.469, 13.095, 0.815], [3.133, 4.15, 1.788], [12.176, 6.33, 11.654], [0.996, 9.798, 2.298]], "Se": [[2.66, 2.463, 7.837], [4.756, 9.062, 3.429], [1.862, 9.814, 10.856], [4.689, 9.048, 7.171], [11.814, 7.42, 1.51], [6.22, 5.559, 12.544], [7.487, 1.67, 13.775], [9.363, 4.954, 0.406], [10.138, 5.541, 3.833], [4.546, 2.658, 13.128], [4.536, 13.013, 12.013], [9.705, 5.051, 10.793], [7.071, 7.026, 5.577], [6.032, 2.984, 6.286], [11.329, 10.823, 6.993], [1.199, 10.665, 7.507], [1.92, 1.469, 10.963], [6.476, 4.788, 2.89], [4.126, 8.464, 13.855], [6.925, 1.02, 3.354], [10.75, 10.682, 2.817], [13.558, 8.119, 5.465], [4.009, 13.122, 6.21], [7.907, 8.005, 2.032], [10.425, 6.38, 7.709], [6.538, 12.438, 9.271], [7.296, 11.46, 1.215], [6.694, 6.214, 8.984], [3.547, 5.88, 5.355], [3.791, 12.4, 1.677], [8.345, 9.594, 8.024], [10.105, 13.025, 9.734], [3.506, 6.926, 10.432], [0.628, 5.551, 8.25], [12.894, 12.318, 12.138], [7.778, 11.153, 4.949], [6.478, 9.149, 11.334], [0.829, 6.941, 13.143]], "Si": [[6.675, 8.021, 7.57], [1.536, 0.931, 0.565], [8.44, 5.812, 2.32], [3.059, 0.182, 8.061], [5.708, 7.052, 10.879], [8.432, 5.994, 12.51], [9.413, 3.61, 4.83], [13.268, 10.384, 5.875], [2.598, 8.152, 12.199], [3.225, 0.892, 12.796], [8.741, 11.792, 3.011], [4.881, 7.723, 5.259], [7.21, 3.08, 4.313]]}}, "run_times": ["melt and quench on a learned NEP in LAMMPS, and an anneal on PET-MAD-S 1.6, 6 runs (97 to 103 atoms): 2,066 to 2,221 s each on 4 vCPUs (AMD EPYC).", "r²SCAN+rVV10 relaxation in VASP, 6 runs (97 to 103 atoms): 276 to 617 s each on 16 vCPUs (AMD EPYC, Intel Xeon).", "r²SCAN response to a field in VASP, 3 runs (97 to 103 atoms): 1,224 to 2,719 s each on 16 vCPUs (AMD EPYC, Intel Xeon).", "r²SCAN+rVV10 force constants in VASP, 3 runs (97 to 103 atoms): 517 to 951 s each on 16 vCPUs (AMD EPYC).", "r²SCAN+rVV10 elastic constants in VASP, 6 runs (97 to 103 atoms): 621 to 964 s each on 16 vCPUs (AMD EPYC, Intel Xeon).", "HSE06 levels in VASP, 4 runs (97 to 103 atoms): 134 to 222 s each on 16 vCPUs (AMD EPYC, Intel Xeon).", "r²SCAN optical spectrum in VASP, 4 runs (97 to 103 atoms): 365 to 578 s each on 16 vCPUs (AMD EPYC, Intel Xeon).", "r²SCAN response to a field in VASP, with no result: 87 s on 16 vCPUs (Intel Xeon)."]}